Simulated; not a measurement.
{"formula": "CaIn2F8", "space_group": "C2/m", "property": "large polarons", "method": {"name": "r²SCAN, by Fröhlich's model and Feynman's solution of it, from the band masses, the Born charges and the vibrations at Γ", "program": "dft", "known_error": "In our tests on six simple semiconductors and halides, the electrons' coupling lay within 20% of the value that follows from measurements in five (listed by Devreese, arXiv:cond-mat/0004497) and was half of it in CuCl (whose measured phonon we took from memory), and holes, edges of d or f bands and compounds of Pb, Bi or Po weren't tested."}, "notes": ["Spin–orbit coupling is left out. Where an edge is made of the levels of In, other than s levels, it can change that carrier's mass severalfold, and the other values change with the mass.", "Masses are in electron masses, at the polar phonons' energy from each band edge, and α is the Fröhlich coupling. The model leaves out short-range forces, which can trap a carrier whatever its α.", "Here k is in the reciprocal vectors of the cell that is given.", "The remaining notes are on the crystal's structure and ground state.", "The gap of a halide in r²SCAN is typically 25 to 35% too narrow, by our tests."], "values": {"electron_frohlich_coupling": 4.32, "electron_polaron_binding_meV": 204, "electron_polaron_mass_m_e": 1.7, "hole_frohlich_coupling": null, "hole_polaron_binding_meV": null, "hole_polaron_mass_m_e": null, "mean_longitudinal_polar_phonon_meV": 44}, "structure": {"cell": {"a": 8.886, "b": 6.689, "c": 5.512, "beta": 103.21}, "sites": [["Ca", "2a", 0, 0, 0], ["In", "4i", 0.3192, 0, 0.5561], ["F", "4i", 0.1883, 0, 0.811], ["F", "4i", 0.438, 0, 0.2683], ["F", "8j", 0.1433, 0.1921, 0.3206]], "relaxed_in": "r²SCAN", "starting_structure": "a calculated one from the Alexandria database"}, "ground_state": {"method": "r²SCAN", "program": "dft", "energy_above_hull_meV_per_atom": 33, "magnetic_order": "none"}, "notes_on_the_results": {"notes": ["ε∞ is 2.20 and ε₀ is 7.39, and 1/ε∞ − 1/ε₀, as a mean over directions, is 0.314. The longitudinal polar modes that screen most lie between 19 and 74 meV. One mean stands for them only roughly.", "Electrons, at Γ: the conductivity mass is 0.58, and α uses ⟨√m⟩² = 0.58. Summed over the polar modes, α is 4.32, and with a mean phonon of 44 meV the length √(ħ/2mω) is 12.2 Å. The polaron is bound by 204 meV, and its mass is 1.7.", "Holes, at the zone-boundary point k = (0, 0, 0.5): by our interpolation, one of their bands is flat, or curves the other way, in some direction, so no mass is given, and the model isn't applied.", "Each band within 0.12 eV of an edge is calculated out to 0.4 Å⁻¹ from it, and interpolated smoothly between the calculated directions. The conductivity mass is from the carriers' mean squared speed in those bands, by Boltzmann's weights. Their kT is set to two fifths of the phonons' energy, so that a parabolic band's current would be carried at that energy.", "For the coupling and the range of masses, a band is taken as a parabola in each direction, which understates α and the polaron's mass where it flattens further out. Where it doesn't reach the phonons' energy, the parabola is fitted where it comes nearest to that, and is rough. In the coupling, a split-off band counts by its Boltzmann factor at 300 K, or is left out if it's over 0.04 eV away and flat in some direction. A polaron's mass is the conductivity mass times the factor that Feynman's whole solution gives for the ellipsoid that best fits its band."]}, "run_times": {"this_property": ["r²SCAN DFPT Γ-point phonons, permittivity and Born charges with their ground state (11 atoms, 60 k-points, further k-points of its own for the field's response): 20 s on 16 vCPUs (AMD EPYC).", "r²SCAN single point with band energies, 2 runs (11 atoms, 60 k-points, bands at 105 k-points): 13 to 16 s each on 4 vCPUs (AMD EPYC).", "r²SCAN single point with band energies (11 atoms, 60 k-points, bands at 169 k-points): 14 s on 4 vCPUs (Intel Xeon).", "Together these used 8.2 vCPU-minutes."]}}